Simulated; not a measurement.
{"material": "amorphous Zr₁O₁.₇₁N₀.₁₉ on monolayer MoS₂", "family": "amorphous insulators on monolayer channels", "design": {"channel": "MoS2", "host": "Zr", "guest": null, "share": 0.3, "nitrogen": 0.1}, "what": "one periodic stack of amorphous Zr₁O₁.₇₁N₀.₁₉ and monolayer MoS₂, with two interfaces", "formula": "Mo12Zr38H8N8O68S24", "method": "A stack is periodic, with one perfect trigonal prismatic sheet of 12 formula units between the two faces of a film of the insulator. The film was melted and quenched alone by the learned potential PET-MAD, with every mass set to 25 u, and four hydrogens on each face, which extra anions balance (two H₂O in an oxide). Restraints kept it within 21 Å, the anions apart, and each hydrogen on an anion near its face. That potential, with D3's dispersion, laid the sheet on the film and set the stack's height. Then r²SCAN+rVV10 relaxed its atoms for up to about eight steps at Γ, and r²SCAN at one other k-point lined up the sheet and the film's middle by the potentials at their atoms. The insulator's edges are medians over 6 cells of the glass alone, which PET-MAD quenched and r²SCAN relaxed. They are from PBE0 with 1/ε∞ of exact exchange, in one snapshot of PET-MAD's zero-point and 300 K vibrations. The sheet is cut from the 2H crystal, as r²SCAN+rVV10 relaxes that. Its edges are the free sheet's in HSE06, each moved as spin–orbit coupling moves r²SCAN's. The code is our DFT code, but for the crystal, the spin–orbit shifts and the glass's ε∞, which are VASP's.", "check_against_measurements": {"summary": "This method failed its check, against 20 barriers for holes by photoemission on MoS₂ and WS₂ of one or more layers. A change of insulator was 1.31 eV off (root mean square), where 0.5 was allowed and predicting no change gives 1.28. The values were 1.0 eV off, and the worst, one each of TiO₂ and ZnO, 2.5 eV. Three changes of channel on silica were 0.95 eV off, against 0.57. Six conduction edges by internal photoemission were from 0.4 eV too low to 1.4 eV too high. These figures are from before hydrogen was tethered to the anions in the melt. The channel's gap, which the barrier for electrons subtracts, is unchecked, as are the density, the permittivity and the bonds.", "properties": {}}, "caveats": ["The barriers rest on the dipoles of the film's faces, which the potential and the assumed amount of hydrogen set, and the standard errors leave that out. The potential feels no long-range field, and nothing keeps a film unpolarised. So a stack's barriers are for the film's middle, between faces whose own can differ by 2 eV. An insulator that is grown on a sheet may meet it quite differently, and its screening of the sheet's gap isn't included.", "A stack has a gap if r²SCAN gives it over 0.3 eV at its one k-point. The others are averaged in, and the mean is unsound if they are the majority.", "By our own rule, a cell is partly crystallised if its cations' strongest Bragg peak is over half a perfect crystal's. Glassy ones have 0.15 to 0.4 of it, and some lie between.", "The hybrid's gaps of these glasses can miss those of real films by about 2 eV either way. Silica's is 9.9 eV against a measured 8.9 (Afanas'ev and Stesmans, 2000).", "The quick quench leaves defects in some films, such as molecules of water, or silicon with under four anions."], "against_photoemission": "This very pair wasn't compared. In the check's ZrO₂ on monolayer MoS₂, the barrier for holes is 1.51 eV below one group's measured value. In the check's ZrO₂ on multilayer MoS₂, the barrier for holes is 0.23 eV above one group's measured value. Those two groups' measurements conflict by about 1.7 eV, once the calculated change with thickness is allowed for. Nitrogen moves the valence edge, and this design may miss by another amount.", "this_stack": {"electron_barrier_ev": 1.377, "hole_barrier_ev": 1.271, "r2scan_gap_at_one_k_point_ev": 2.078}, "mean_of_all_stacks": {"electron_barrier_ev": 1.592, "hole_barrier_ev": 1.056, "percent_with_a_gap": 100.0}, "partly_crystallised": false, "strongest_bragg_peak_of_the_cations": 0.291, "closest_pair_across_without_hydrogen": {"atoms": "S–O", "angstrom": 2.87}, "hydrogens_on_no_anion": 0, "quench_ps": 14.4, "structure_from_learned_potential": {"lattice_angstrom": [[11.0, 0.0, 0.0], [-5.5, 9.526, 0.0], [0.0, 0.0, 25.461]], "sites_fractional": [["Mo", 0.1635, 0.6781, 0.0524], ["S", 0.829, 0.3444, 0.991], ["S", 0.831, 0.3445, 0.1133], ["Mo", 0.3305, 0.0115, 0.0522], ["S", 0.9969, 0.6767, 0.9911], ["S", 0.9971, 0.6791, 0.1132], ["Mo", 0.1644, 0.1781, 0.0511], ["S", 0.829, 0.8437, 0.9909], ["S", 0.8324, 0.8456, 0.1128], ["Mo", 0.3298, 0.5119, 0.0522], ["S", 0.9965, 0.1781, 0.9905], ["S", 0.997, 0.1786, 0.1108], ["Mo", 0.4968, 0.8458, 0.0535], ["S", 0.1645, 0.5131, 0.9909], ["S", 0.1627, 0.5113, 0.1131], ["Mo", 0.497, 0.3439, 0.0526], ["S", 0.1651, 0.0116, 0.99], ["S", 0.1634, 0.0121, 0.1124], ["Mo", 0.664, 0.6783, 0.0527], ["S", 0.3317, 0.346, 0.991], ["S", 0.3293, 0.3444, 0.113], ["Mo", 0.8295, 0.0102, 0.0517], ["S", 0.4974, 0.6815, 0.9929], ["S", 0.4964, 0.6774, 0.114], ["Mo", 0.6639, 0.1781, 0.0525], ["S", 0.3308, 0.8448, 0.9918], ["S", 0.3287, 0.8452, 0.1138], ["Mo", 0.8306, 0.5106, 0.0526], ["S", 0.4977, 0.1779, 0.9916], ["S", 0.4968, 0.1775, 0.1136], ["Mo", 0.9973, 0.8448, 0.0513], ["S", 0.664, 0.5105, 0.9923], ["S", 0.6637, 0.5112, 0.1138], ["Mo", 0.9968, 0.3461, 0.0514], ["S", 0.6622, 0.0109, 0.9915], ["S", 0.6656, 0.0129, 0.1137], ["O", 0.2209, 0.428, 0.7318], ["Zr", 0.5266, 0.2341, 0.7901], ["O", 0.381, 0.6694, 0.646], ["Zr", 0.508, 0.0707, 0.4467], ["O", 0.0477, 0.0575, 0.4404], ["Zr", 0.0281, 0.03, 0.6198], ["Zr", 0.2075, 0.1073, 0.8267], ["O", 0.9852, 0.2975, 0.3593], ["O", 0.7392, 0.8764, 0.391], ["O", 0.1221, 0.1285, 0.759], ["Zr", 0.7155, 0.833, 0.2946], ["O", 0.5558, 0.4082, 0.3493], ["O", 0.3905, 0.0605, 0.3762], ["O", 0.4091, 0.3298, 0.758], ["O", 0.0756, 0.2089, 0.2273], ["O", 0.5463, 0.6124, 0.6884], ["O", 0.8611, 0.0608, 0.7711], ["Zr", 0.0348, 0.2702, 0.7771], ["Zr", 0.8934, 0.8472, 0.4313], ["O", 0.3246, 0.0519, 0.7767], ["Zr", 0.2371, 0.0948, 0.4032], ["O", 0.632, 0.3386, 0.7216], ["O", 0.0621, 0.845, 0.7198], ["Zr", 0.6962, 0.3374, 0.5288], ["O", 0.9323, 0.1325, 0.5814], ["O", 0.3158, 0.5314, 0.406], ["Zr", 0.6597, 0.4884, 0.4152], ["Zr", 0.9308, 0.9113, 0.7606], ["Zr", 0.8143, 0.1038, 0.3864], ["Zr", 0.2619, 0.2686, 0.7026], ["Zr", 0.1401, 0.5208, 0.3596], ["O", 0.397, 0.3611, 0.6427], ["O", 0.6889, 0.8207, 0.2185], ["Zr", 0.6362, 0.5406, 0.7451], ["O", 0.8942, 0.3854, 0.528], ["Zr", 0.9952, 0.5739, 0.4914], ["O", 0.6025, 0.8804, 0.7153], ["O", 0.5265, 0.8808, 0.4598], ["O", 0.0231, 0.9338, 0.8319], ["O", 0.3622, 0.5949, 0.5389], ["O", 0.8581, 0.9059, 0.6732], ["O", 0.745, 0.1899, 0.6487], ["N", 0.1543, 0.0913, 0.5505], ["O", 0.8846, 0.0427, 0.3174], ["Zr", 0.3586, 0.2041, 0.5888], ["Zr", 0.4254, 0.4272, 0.8426], ["Zr", 0.5411, 0.0565, 0.6097], ["Zr", 0.0729, 0.22, 0.3017], ["O", 0.5096, 0.5484, 0.9025], ["O", 0.4733, 0.0248, 0.6852], ["O", 0.62, 0.0718, 0.3804], ["O", 0.6258, 0.9255, 0.5941], ["Zr", 0.5161, 0.7294, 0.4017], ["O", 0.3457, 0.0028, 0.5794], ["O", 0.8422, 0.6594, 0.3887], ["O", 0.0451, 0.594, 0.3158], ["Zr", 0.7147, 0.0935, 0.7312], ["N", 0.9816, 0.5019, 0.6401], ["O", 0.7824, 0.5349, 0.4884], ["Zr", 0.6857, 0.9548, 0.5123], ["Zr", 0.4281, 0.5328, 0.6012], ["Zr", 0.9753, 0.3003, 0.6394], ["O", 0.1435, 0.3497, 0.4888], ["O", 0.2269, 0.0967, 0.6548], ["N", 0.8068, 0.8594, 0.5036], ["N", 0.5735, 0.258, 0.5991], ["O", 0.0565, 0.1904, 0.6729], ["Zr", 0.0166, 0.1576, 0.5043], ["Zr", 0.8066, 0.6971, 0.5462], ["Zr", 0.1663, 0.9102, 0.534], ["O", 0.1555, 0.7001, 0.5408], ["N", 0.9821, 0.819, 0.5938], ["O", 0.6032, 0.2856, 0.4536], ["Zr", 0.6582, 0.8125, 0.6531], ["O", 0.3466, 0.7559, 0.3652], ["O", 0.8635, 0.7718, 0.2861], ["O", 0.7711, 0.5124, 0.5861], ["O", 0.4078, 0.2256, 0.8572], ["O", 0.3403, 0.3027, 0.426], ["N", 0.5591, 0.5868, 0.4413], ["O", 0.7958, 0.6763, 0.888], ["O", 0.4776, 0.5866, 0.7887], ["Zr", 0.7409, 0.3903, 0.6527], ["O", 0.6307, 0.1301, 0.7905], ["O", 0.6364, 0.6748, 0.5894], ["O", 0.1764, 0.4219, 0.6103], ["O", 0.5415, 0.6561, 0.3321], ["O", 0.3036, 0.0154, 0.4706], ["O", 0.6216, 0.4445, 0.8169], ["Zr", 0.4282, 0.9307, 0.3267], ["N", 0.2272, 0.8819, 0.2828], ["O", 0.6053, 0.1062, 0.5238], ["Zr", 0.2837, 0.9023, 0.7187], ["O", 0.998, 0.7731, 0.4857], ["O", 0.9829, 0.351, 0.8343], ["Zr", 0.3842, 0.4219, 0.3545], ["O", 0.3077, 0.7566, 0.7528], ["O", 0.2299, 0.2008, 0.335], ["Zr", 0.387, 0.6373, 0.7315], ["O", 0.207, 0.2925, 0.8393], ["O", 0.5794, 0.9188, 0.2935], ["O", 0.0754, 0.8999, 0.3786], ["O", 0.0618, 0.5506, 0.4263], ["O", 0.1998, 0.7733, 0.6525], ["O", 0.793, 0.5841, 0.6888], ["O", 0.2297, 0.4343, 0.3097], ["O", 0.9117, 0.2895, 0.7225], ["O", 0.4205, 0.383, 0.5422], ["Zr", 0.9861, 0.7033, 0.6575], ["Zr", 0.3512, 0.4579, 0.4808], ["N", 0.8294, 0.1162, 0.4657], ["Zr", 0.9978, 0.7459, 0.3255], ["O", 0.7718, 0.7279, 0.7724], ["Zr", 0.1926, 0.6139, 0.6059], ["H", 0.2163, 0.8249, 0.2495], ["H", 0.053, 0.1979, 0.1904], ["H", 0.6273, 0.8506, 0.2042], ["H", 0.2349, 0.9731, 0.2693], ["H", 0.8657, 0.7625, 0.8715], ["H", 0.7675, 0.6052, 0.861], ["H", 0.6106, 0.6163, 0.902], ["H", 0.0123, 0.3656, 0.8704]]}, "structure_after_r2scan": {"lattice_angstrom": [[11.0, 0.0, 0.0], [-5.5, 9.526, 0.0], [0.0, 0.0, 25.461]], "sites_fractional": [["Mo", 0.1574, 0.6958, 0.0539], ["S", 0.8233, 0.3627, 0.9923], ["S", 0.8248, 0.3627, 0.1151], ["Mo", 0.3241, 0.0292, 0.0537], ["S", 0.9907, 0.6948, 0.9923], ["S", 0.9912, 0.6969, 0.1151], ["Mo", 0.1576, 0.1956, 0.0531], ["S", 0.8233, 0.8617, 0.9918], ["S", 0.8252, 0.8622, 0.1145], ["Mo", 0.3239, 0.5289, 0.0534], ["S", 0.9902, 0.1955, 0.9917], ["S", 0.9897, 0.1954, 0.1132], ["Mo", 0.4902, 0.8624, 0.0544], ["S", 0.1577, 0.5298, 0.992], ["S", 0.1572, 0.5287, 0.1148], ["Mo", 0.4906, 0.3624, 0.0539], ["S", 0.1582, 0.0292, 0.9916], ["S", 0.1568, 0.029, 0.1145], ["Mo", 0.6574, 0.6956, 0.0537], ["S", 0.3243, 0.3621, 0.9921], ["S", 0.3231, 0.3619, 0.1149], ["Mo", 0.8232, 0.0278, 0.0532], ["S", 0.4907, 0.6976, 0.993], ["S", 0.4901, 0.6945, 0.1152], ["Mo", 0.6575, 0.1959, 0.054], ["S", 0.3243, 0.8625, 0.9926], ["S", 0.3232, 0.8626, 0.1155], ["Mo", 0.8243, 0.5293, 0.0542], ["S", 0.4913, 0.1961, 0.9926], ["S", 0.4905, 0.1956, 0.1153], ["Mo", 0.9907, 0.8623, 0.053], ["S", 0.658, 0.528, 0.9933], ["S", 0.6573, 0.5293, 0.1155], ["Mo", 0.9906, 0.3632, 0.0532], ["S", 0.6561, 0.0285, 0.9925], ["S", 0.6581, 0.029, 0.1153], ["O", 0.2242, 0.4262, 0.7308], ["Zr", 0.5304, 0.2333, 0.7914], ["O", 0.3872, 0.6678, 0.6447], ["Zr", 0.5149, 0.0738, 0.4477], ["O", 0.0577, 0.041, 0.4462], ["Zr", 0.0339, 0.0285, 0.6198], ["Zr", 0.21, 0.1063, 0.826], ["O", 0.9778, 0.2744, 0.3572], ["O", 0.7481, 0.8523, 0.3878], ["O", 0.1236, 0.1273, 0.7581], ["Zr", 0.7261, 0.8168, 0.2975], ["O", 0.5557, 0.39, 0.349], ["O", 0.3855, 0.0417, 0.3771], ["O", 0.4102, 0.3284, 0.7597], ["O", 0.092, 0.1858, 0.2261], ["O", 0.5495, 0.6098, 0.6898], ["O", 0.8627, 0.0587, 0.7696], ["Zr", 0.0362, 0.2676, 0.7754], ["Zr", 0.8985, 0.8374, 0.4309], ["O", 0.3296, 0.0539, 0.7756], ["Zr", 0.2344, 0.0851, 0.4036], ["O", 0.6309, 0.3345, 0.7221], ["O", 0.0651, 0.8445, 0.7194], ["Zr", 0.6987, 0.3351, 0.5301], ["O", 0.938, 0.1296, 0.5796], ["O", 0.3147, 0.5312, 0.4026], ["Zr", 0.6619, 0.4766, 0.4138], ["Zr", 0.9327, 0.91, 0.7595], ["Zr", 0.7966, 0.081, 0.3811], ["Zr", 0.2676, 0.2675, 0.7024], ["Zr", 0.1255, 0.4907, 0.3604], ["O", 0.3987, 0.3596, 0.6416], ["O", 0.6719, 0.8402, 0.2278], ["Zr", 0.6403, 0.5391, 0.7455], ["O", 0.8952, 0.3778, 0.5273], ["Zr", 0.9981, 0.5672, 0.4912], ["O", 0.6045, 0.8747, 0.7148], ["O", 0.5385, 0.884, 0.4521], ["O", 0.0248, 0.933, 0.8308], ["O", 0.375, 0.5975, 0.5349], ["O", 0.8616, 0.9048, 0.6728], ["O", 0.749, 0.1861, 0.647], ["N", 0.1595, 0.0892, 0.5512], ["O", 0.8847, 0.0279, 0.3143], ["Zr", 0.3633, 0.2025, 0.5885], ["Zr", 0.4256, 0.426, 0.8428], ["Zr", 0.5457, 0.0509, 0.6077], ["Zr", 0.078, 0.2033, 0.3007], ["O", 0.5059, 0.5494, 0.903], ["O", 0.4807, 0.0215, 0.6841], ["O", 0.6414, 0.1229, 0.3845], ["O", 0.6301, 0.9195, 0.5923], ["Zr", 0.5116, 0.7275, 0.392], ["O", 0.3503, 0.9985, 0.5788], ["O", 0.848, 0.6477, 0.3884], ["O", 0.0466, 0.5784, 0.315], ["Zr", 0.714, 0.0891, 0.7298], ["N", 0.9874, 0.4999, 0.6401], ["O", 0.7848, 0.5303, 0.4889], ["Zr", 0.6882, 0.9443, 0.5089], ["Zr", 0.4297, 0.5299, 0.5984], ["Zr", 0.9793, 0.2979, 0.6378], ["O", 0.1457, 0.349, 0.4845], ["O", 0.2332, 0.0945, 0.6553], ["N", 0.7937, 0.8346, 0.5013], ["N", 0.5764, 0.2538, 0.6], ["O", 0.064, 0.192, 0.6715], ["Zr", 0.0233, 0.1578, 0.5032], ["Zr", 0.8109, 0.6907, 0.5468], ["Zr", 0.1704, 0.9071, 0.5335], ["O", 0.16, 0.6949, 0.5403], ["N", 0.9878, 0.8177, 0.5938], ["O", 0.5912, 0.2839, 0.4589], ["Zr", 0.6608, 0.8076, 0.6521], ["O", 0.3372, 0.7537, 0.3659], ["O", 0.8641, 0.7507, 0.2836], ["O", 0.7758, 0.5079, 0.5877], ["O", 0.4085, 0.2241, 0.8576], ["O", 0.3297, 0.2922, 0.4247], ["N", 0.5483, 0.5664, 0.431], ["O", 0.7964, 0.6864, 0.8892], ["O", 0.478, 0.585, 0.7893], ["Zr", 0.743, 0.3847, 0.6539], ["O", 0.6331, 0.1274, 0.7896], ["O", 0.6406, 0.6672, 0.5912], ["O", 0.1804, 0.4223, 0.6073], ["O", 0.5366, 0.6378, 0.3263], ["O", 0.3067, 0.0112, 0.4706], ["O", 0.623, 0.444, 0.8178], ["Zr", 0.4225, 0.9254, 0.3291], ["N", 0.2304, 0.8665, 0.28], ["O", 0.6132, 0.1028, 0.523], ["Zr", 0.2892, 0.9041, 0.7176], ["O", 0.0013, 0.7655, 0.4865], ["O", 0.9782, 0.3444, 0.8318], ["Zr", 0.3908, 0.4156, 0.3545], ["O", 0.3131, 0.7585, 0.7517], ["O", 0.2333, 0.1859, 0.3338], ["Zr", 0.3921, 0.6376, 0.7311], ["O", 0.2079, 0.2901, 0.8385], ["O", 0.5983, 0.908, 0.3311], ["O", 0.074, 0.8933, 0.3748], ["O", 0.0533, 0.5381, 0.4247], ["O", 0.2023, 0.7727, 0.6524], ["O", 0.7973, 0.5791, 0.6899], ["O", 0.2252, 0.4157, 0.31], ["O", 0.9124, 0.2857, 0.7205], ["O", 0.422, 0.3796, 0.5405], ["Zr", 0.9888, 0.7012, 0.6581], ["Zr", 0.3558, 0.4566, 0.4778], ["N", 0.8368, 0.0956, 0.4613], ["Zr", 0.9985, 0.7287, 0.3259], ["O", 0.7742, 0.7264, 0.7726], ["Zr", 0.1957, 0.6137, 0.6066], ["H", 0.2168, 0.8008, 0.2492], ["H", 0.0532, 0.184, 0.1921], ["H", 0.6525, 0.8901, 0.2015], ["H", 0.2282, 0.9498, 0.2631], ["H", 0.8669, 0.7702, 0.8712], ["H", 0.7681, 0.6117, 0.8636], ["H", 0.6048, 0.6234, 0.9021], ["H", 0.986, 0.3536, 0.8693]]}, "definitions": "The barrier for holes is the channel's valence edge less the insulator's, and that for electrons is the insulator's conduction edge less the channel's. By our own rule, the glass's valence edge passes over one filled level for every 20 anions, which in oxides usually puts it 0.2 to 0.7 eV under the highest, and with nitrogen can put it further. Its conduction edge passes over up to as many empty levels that are spread over fewer than ten atoms.", "run_times": ["r²SCAN and HSE06 on the channel in our DFT code, 2 runs (3 to 12 atoms): 8 to 30 s each on 16 vCPUs (AMD EPYC, Intel Xeon).", "melt, quench and vibrations of the glass with PET-MAD, 6 runs (99 atoms): 1,173 to 2,043 s each on 4 vCPUs (AMD EPYC, Intel Xeon).", "r²SCAN relaxation of the glass in our DFT code, 6 runs (99 atoms): 108 to 392 s each on 16 vCPUs (AMD EPYC).", "levels of the glass in our DFT code, once with HSE06 and twice with dielectric-dependent PBE0, 6 runs (99 atoms): 217 to 528 s each on 16 vCPUs (AMD EPYC, Intel Xeon).", "melt and quench of the film with PET-MAD, 16 runs (122 atoms): 1,449 to 2,379 s each on 4 vCPUs (AMD EPYC).", "relaxation of the sheet on the film with PET-MAD and D3, 16 runs (158 atoms): 440 to 732 s each on 4 vCPUs (AMD EPYC).", "r²SCAN+rVV10 relaxation of the stack in our DFT code, 16 runs (158 atoms): 68 to 264 s each on 16 vCPUs (AMD EPYC, Intel Xeon)."]}